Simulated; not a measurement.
{"formula": "LiB3O5", "space_group": "Pna2_1", "property": "relaxed structure and ground state", "method": {"name": "r²SCAN", "program": "ABINIT 10.8.3", "in_general": "The crystal is relaxed with density functional theory in ABINIT, a plane-wave PAW code, using r²SCAN, a meta-GGA functional, with spin. DFT starts from a learned potential's guess (PET-MAD or PET-OMat) where that lies near the starting structure, and from the starting structure too where the guess goes far. A few collinear magnetic orders are tried wherever a moment survives, and the relaxation keeps the starting symmetry unless such an order lowers it. All this is at 0 K, for perfectly ordered crystals, without zero-point energy, spin–orbit coupling, a Hubbard U or long-range dispersion forces. ABINIT's PAW files are the JTH set, which was made with PBE.", "caveats": ["With this program's PAW files, the formation energies of some oxides, nitrides and fluorides lay 0.04 to 0.07 eV per atom from another program's in tests."]}, "structure": {"cell": {"a": 8.39, "b": 7.353, "c": 5.188}, "sites": [["Li", "4a", 0.0827, 0.0683, 0], ["B", "4a", 0.0093, 0.6646, 0.1373], ["B", "4a", 0.1574, 0.7487, 0.7592], ["B", "4a", 0.1951, 0.4424, 0.9411], ["O", "4a", 0.0586, 0.7984, 0.9632], ["O", "4a", 0.0858, 0.5035, 0.1419], ["O", "4a", 0.1164, 0.2945, 0.7937], ["O", "4a", 0.16, 0.8735, 0.5639], ["O", "4a", 0.2404, 0.5903, 0.7599]], "relaxed_in": "r²SCAN", "starting_structure": "a measured one from the Crystallography Open Database", "before_relaxation": {"space_group": "Pna2_1", "cell": {"a": 8.444, "b": 7.378, "c": 5.142}, "sites": [["Li", "4a", 0.0872, 0.0667, 0], ["B", "4a", 0.0097, 0.6643, 0.1448], ["B", "4a", 0.1571, 0.7485, 0.7651], ["B", "4a", 0.1943, 0.4432, 0.9481], ["O", "4a", 0.0581, 0.7978, 0.9694], ["O", "4a", 0.0865, 0.5044, 0.152], ["O", "4a", 0.1161, 0.2954, 0.8008], ["O", "4a", 0.1613, 0.8748, 0.5707], ["O", "4a", 0.2388, 0.5903, 0.7646]]}}, "values": {"volume_Å3_per_atom": 8.89, "density_g_per_cm3": 2.48, "formation_energy_eV_per_atom": -2.578, "band_gap_eV": 7.17, "least_direct_gap_eV": 7.17, "magnetic_order": "none"}, "measured": ["Measured at 293 K: a = 8.444 Å, b = 7.378 Å and c = 5.142 Å (Acta Crystallographica B, 1997; COD 2101954). The relaxed volume is 0.1% smaller. In the measured cell, the relaxed fractional coordinates put every atom within 0.06 Å of its measured place."], "notes_on_the_results": {"notes": ["Relaxed LiB₃O₅: space group Pna2_1, 36 atoms in the primitive cell, 8.89 Å³ per atom, 2.48 g/cm³", "Neighbours: Li has 4 O (2 at 2.00, 1 at 2.01 and 1 at 2.11 Å) [LiO₄, with angles of 93 to 142°; 1 more O at 2.76 Å]. B1 and B2 have 3 O at 1.35 to 1.40 Å. B3 has 4 O (2 at 1.46, 1 at 1.48 and 1 at 1.49 Å). O1, O3, O4 and O5 have 2 B at 1.36 to 1.49 Å (119 to 125° apart) and 1 Li at 2.00 to 2.11 Å. O2 has 2 B at 1.35 and 1.46 Å (124° apart). The shortest Li–Li distance is 3.11 Å.", "Formation energy: −2.578 eV per atom, from bcc Li (space group Im-3m), α-rhombohedral B (space group R-3m) and O₂ molecules.", "Magnetism: no moments survive from a start with parallel spins.", "Band gap (r²SCAN): 7.17 eV, direct, at Γ."]}, "run_times": {"this_calculation": ["The learned potential PET-MAD, first guess at the structure, which DFT may not use (36 atoms): 16 s on 4 vCPUs (Intel Xeon).", "ABINIT, r²SCAN single point, 2 runs (36 atoms): 7.2 min (60 k-points) and 9.3 min (16 k-points, spin-polarised, light settings) on 16 vCPUs (AMD EPYC).", "The learned potential PET-OMat, finite-difference Hessian to precondition DFT's relaxation (36 atoms): 11 s on 4 vCPUs (Intel Xeon).", "ABINIT, r²SCAN relaxation (36 atoms, 16 k-points, 2 steps): 6.9 min on 16 vCPUs (AMD EPYC).", "ABINIT, r²SCAN single point with band energies (36 atoms, 45 k-points, bands at 73 k-points): 9.8 min on 16 vCPUs (AMD EPYC).", "Together these used 8.9 vCPU-hours."]}}